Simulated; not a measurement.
{"formula": "BiO2", "space_group": "P4_2/mnm", "property": "relaxed structure and formation energy", "method": {"name": "r²SCAN", "program": "dft", "known_error": "On oxides and halides in our tests, it missed measured formation enthalpies by 0.07 eV per atom and volumes by 1% on average. Its competing phases and elements may have used any of our builds. Put on one zero, their energies agreed within 0.13 meV per atom in nine of ten, but about one magnetic run in fifty ended in another state."}, "notes": ["A learned potential took the relaxation's first steps, and DFT finished it. No distortion of lower symmetry was looked for, except any that an order of spins or orbitals brings, so the crystal may be unstable against one.", "The values with spin–orbit coupling rest on a further run, with no atom moved. All the others leave it out. In our tests on four compounds of Pb, formation energies lay 0.12 eV per atom below measured enthalpies on average without the coupling, and 0.03 below with it.", "The hull is built from a list of measured and predicted phases of these elements, in the same method. Most of those were relaxed by a learned potential and then loosely by DFT, which in a few left the potential's cell as it was.", "Without spin–orbit coupling, which lowers free atoms of Tl, Pb, Bi and Po, the cohesive energy is too high.", "The states at the Fermi level are averaged over about 0.1 eV.", "The formation energy is relative to rhombohedral Bi and O₂ molecules."], "caution": "Some of these results are doubtful; see the notes after them.", "structure": {"cell": {"a": 5.105, "c": 3.53}, "sites": [["Bi", "2a", 0, 0, 0], ["O", "4f", 0.3072, 0.3072, 0]], "relaxed_in": "r²SCAN", "before_relaxation": {"source": "a calculated one from the Materials Project", "space_group": "Imma", "cell": {"a": 7.118, "b": 7.343, "c": 7.305}, "sites": [["Bi", "4c", 0.25, 0.25, 0.25], ["Bi", "4e", 0, 0.25, 0.7435], ["O", "8h", 0, 0.0598, 0.2586], ["O", "8i", 0.2428, 0.25, 0.9432]]}}, "values": {"formation_energy_eV_per_atom": -1.004, "energy_above_hull_meV_per_atom": 96, "cohesive_energy_eV_per_atom": 3.66, "band_gap_eV": 0.0, "states_at_fermi_level_per_eV_per_atom": 0.35, "unenhanced_sommerfeld_coefficient_mJ_per_K2_per_mol_of_atoms": 0.82, "density_g_per_cm3": 8.7, "volume_Å3_per_atom": 15.33, "magnetic_order": "none", "formation_energy_with_spin_orbit_eV_per_atom": -0.838, "band_gap_with_spin_orbit_eV": 0.0, "states_at_fermi_level_with_spin_orbit_per_eV_per_atom": 0.35, "dimensions_of_bonding": 3, "is_polar": false, "nearest_neighbours_Å": {"Bi–O": 2.22}, "neighbours": {"Bi": "6 O (2 at 2.22 and 4 at 2.25 Å) [BiO₆ octahedron, angles 77 to 103°]", "O": "3 Bi (1 at 2.22 and 2 at 2.25 Å)"}, "shortest_distances_of_other_pairs_Å": {"Bi–Bi": 3.53}, "lowest_mixture_of_other_formulas": [{"formula": "Bi4O7", "space_group": "P-1", "share_of_atoms": 0.917, "formation_energy_eV_per_atom": -1.197, "structure_is_from": "the Materials Project"}, {"formula": "O2", "space_group": "C2/m", "share_of_atoms": 0.083, "formation_energy_eV_per_atom": -0.028, "structure_is_from": "the Materials Project"}], "energy_above_that_mixture_meV_per_atom": 95}, "measured": ["Measured on BiO2 (C2/c): band gap 2.0 eV (powder).", "Measured on BiO2 (C2/c): optical gap 2.0 eV (at an unstated temperature).", "Measured on Bi2O4 (monoclinic, C2/c): optical gap 2.0 eV (powder, UV-Vis diffuse reflectance).", "Measured on BiO2 (P21/m): volume 23.80 Å³/atom (298 K, diffraction)."], "notes_on_the_results": {"notes": ["The crystal's relaxation began in space group Imma with 12 atoms in the primitive cell, and ended within 0.03 Å of the higher symmetry of space group P4_2/mnm.", "Through its 6 O, Bi shares edges with 2 Bi, and corners with 8 Bi (Bi–O–Bi 128°).", "The crystal lies 96 meV per atom above another structure of this formula, a measured one (COD 9009765) in space group C2/c. That structure has a formation energy of −1.100 eV per atom and 14.2 Å³ per atom, and is listed with 12 atoms in its primitive cell. On its own mesh of k-points, that structure's gap is 1.7 eV in r²SCAN.", "No moments survive from a start with parallel spins.", "By the formula's charges, its Bi has a partly filled s shell, so in the real crystal those ions may split into two valences and open a gap. In our tests BaBiO₃, SrBiO₃ and BiO₂ were metals with one Bi site, but had gaps in lower forms with two."]}, "run_times": {"relaxation_and_ground_state": ["The learned potential PET-MAD, first guess at the structure, which DFT may not use (12 atoms): 12 s on 4 vCPUs (AMD EPYC).", "r²SCAN single point, 7 runs: from 4 s (6 atoms, 200 k-points, spin-polarised, light settings) to 11 s (12 atoms, 108 k-points, spin-polarised, light settings) on 4 vCPUs (AMD EPYC), summing to 46 s.", "r²SCAN relaxation, 2 runs (12 atoms): 12 s (6×6×6 k-mesh, 8 steps) and 16 s (500 k-points, 5 steps) on 16 vCPUs (AMD EPYC).", "r²SCAN relaxation (6 atoms, 400 k-points, 5 steps): 6 s on 4 vCPUs (AMD EPYC).", "r²SCAN single point with band energies (6 atoms, 448 k-points, bands at 228 k-points): 11 s on 4 vCPUs (AMD EPYC).", "r²SCAN single point with density of states (6 atoms, 250 k-points, 2,000-point k-mesh for the density of states): 8 s on 4 vCPUs (AMD EPYC).", "r²SCAN+SOC single point with density of states (6 atoms, 250 k-points, 2,000-point k-mesh for the density of states): 10 s on 16 vCPUs (AMD EPYC).", "Together these used 16 vCPU-minutes."]}}